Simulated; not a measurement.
{"formula": "Cs2SO4", "space_group": "Pnma", "property": "the optical frequencies, with the atoms that move in each", "method": {"name": "lattice dynamics at Γ, starting from the crystal as relaxed in HSEsol", "program": "our DFT code", "run_in": "HSEsol", "as_run": ["Our DFT code calculated the vibrations at Γ by perturbation theory in HSEsol, for the relaxed crystal. The force constants come from a coarser k-mesh than usual, and are corrected by the change that r²SCAN shows between the two."], "in_general": "The harmonic frequencies at the zone centre of the primitive cell are calculated in the ground state's own method and magnetic order, for a metal or an insulator. They leave out the longitudinal shift, anharmonicity and the rest of the zone, so they can't show that a crystal is stable. Against 15 or more crystals' measurements, r²SCAN's and HSE06's highest frequency was typically 2 or 3% off, more if soft. Our DFT code gives the force constants, or VASP the forces on displaced atoms, from which our own scripts take them. The scripts impose the crystal's symmetry and the acoustic sum rule, and find the modes."}, "notes": ["Our DFT code calculated the vibrations at Γ by perturbation theory in HSEsol, for the relaxed crystal. The force constants come from a coarser k-mesh than usual, and are corrected by the change that r²SCAN shows between the two."], "structure": {"cell": {"a": 8.199, "b": 6.188, "c": 10.861}, "sites": [["Cs", "4c", 0.0115, 0.25, 0.1986], ["Cs", "4c", 0.3272, 0.25, 0.9088], ["S", "4c", 0.2605, 0.25, 0.5824], ["O", "4c", 0.2041, 0.25, 0.4531], ["O", "4c", 0.4396, 0.25, 0.5874], ["O", "8d", 0.1967, 0.0553, 0.6445]], "relaxed_in": "HSEsol", "starting_structure": "a measured one from the Crystallography Open Database"}, "values": {"lowest_optical_vibration_at_Γ_in_cm⁻¹": 37, "highest_vibration_at_Γ_without_the_longitudinal_shift_in_cm⁻¹": 1179}, "notes_on_the_results": {"notes": ["Optical vibrations at Γ in cm⁻¹, each with the element that has the largest share of its kinetic energy: 37 (78% Cs), 42 (88% Cs), 45 (74% Cs), 47 (95% Cs), 47 (99% Cs), 47 (90% Cs), 52 (91% Cs), 54 (98% Cs), 55 (97% Cs), 55 (98% Cs), 56 (81% Cs), 58 (77% Cs), 58 (86% Cs), 60 (98% Cs), 62 (96% Cs), 65 (92% Cs), 66 (92% Cs), 66 (89% Cs), 70 (87% Cs), 79 (82% Cs), 81 (69% O), 81 (84% Cs), 81 (68% O), 93 (63% O), 94 (74% O), 95 (76% O), 99 (63% O), 99 (77% O), 100 (58% O), 103 (55% O), 104 (63% O), 105 (94% O), 106 (85% O), 107 (95% O), 107 (85% O), 113 (90% O), 115 (79% O), 115 (75% O), 116 (61% O), 117 (79% O), 118 (70% O), 119 (84% O), 123 (88% O), 125 (69% O), 137 (65% O), 443 (100% O), 445 (100% O), 446 (100% O), 448 (100% O), 448 (100% O), 450 (100% O), 450 (100% O), 450 (100% O), 612 (77% O), 614 (77% O), 615 (77% O), 616 (79% O), 616 (77% O), 616 (77% O), 618 (77% O), 618 (77% O), 619 (78% O), 621 (79% O), 621 (80% O), 628 (80% O), 1008 (100% O), 1008 (100% O), 1008 (100% O), 1008 (100% O), 1122 (55% O), 1128 (55% O), 1130 (55% O), 1130 (55% O), 1130 (55% O), 1132 (55% O), 1132 (55% O), 1146 (55% O), 1158 (55% O), 1162 (55% O), 1176 (55% O), 1179 (54% O). In a polar crystal these are the transverse frequencies.", "Each element's frequency in cm⁻¹, if one of its atoms moved in every primitive cell, all in step, with the other atoms held, as a root mean square over sites and directions: Cs 65, S 824 and O 613. The root mean square of all the frequencies at Γ, with the three acoustic ones as zero, is 560 cm⁻¹."]}, "run_times": {"this_calculation": ["Our DFT code, HSEsol DFPT Γ-point phonons with their ground state (28 atoms, 8 k-points): 24 min on 32 vCPUs (Intel Xeon).", "Our DFT code, r²SCAN DFPT Γ-point phonons with their ground state, 2 runs (28 atoms): 3.1 min (8 k-points) and 6.6 min (24 k-points) on 16 vCPUs (AMD EPYC).", "Together these used 16 vCPU-hours."]}}